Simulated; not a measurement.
{"formula": "Cs2TlScBr6", "space_group": "R-3", "property": "electric field gradients and quadrupole couplings", "method": {"name": "r²SCAN+rVV10", "program": "dft", "known_error": "In our tests on 74 crystals, 83 quadrupole couplings of various elements lay typically 10% from the measured ones, and within 25% four times in five, though small ones can be far off."}, "notes": ["The gradients are for atoms at rest. Vzz is the tensor's principal value of largest size. A coupling is the size of eQVzz/h, for the isotope's tabulated quadrupole moment Q (Stone, IAEA, INDC(NDS)-0833, 2021).", "Spin–orbit coupling is left out, which can move the gradients at and beside Tl. In our tests it moved some heavy elements' by next to nothing, and Bi's in Bi₂Se₃ by over half.", "We haven't compared a gradient at Tl with measurement, so the known error doesn't cover it.", "The remaining notes are on the crystal's structure and ground state.", "The gap of a halide in r²SCAN+rVV10 is typically 25 to 35% too narrow, by our tests.", "With spin–orbit coupling a gap in r²SCAN+rVV10 is usually too narrow, so it needn't be nearer the real one than the gap without."], "structure": {"cell": {"a": 8.298, "c": 18.713}, "sites": [["Cs", "6c", 0, 0, 0.2479], ["Tl", "3a", 0, 0, 0], ["Sc", "3b", 0, 0, 0.5], ["Br", "18f", 0.04, 0.4585, 0.2476]], "relaxed_in": "r²SCAN+rVV10", "starting_structure": "a calculated one from the Open Quantum Materials Database"}, "values": {"sites": {"Cs": {"Vzz_1e21_V_per_m2": 1.8, "asymmetry": 0.0, "isotope": "133Cs", "quadrupole_coupling_size_MHz": 0.149, "highest_NQR_line_MHz": 0.032}, "Tl": {"Vzz_1e21_V_per_m2": 4.18, "asymmetry": 0.0}, "Sc": {"Vzz_1e21_V_per_m2": 0.186, "asymmetry": 0.0, "isotope": "45Sc", "quadrupole_coupling_size_MHz": 0.989, "highest_NQR_line_MHz": 0.212}, "Br": {"Vzz_1e21_V_per_m2": 13.3, "asymmetry": 0.1, "Vzz_axis": "towards a neighbouring Sc", "isotope": "79Br", "quadrupole_coupling_size_MHz": 99.6, "highest_NQR_line_MHz": 49.9}}}, "ground_state": {"method": "r²SCAN+rVV10", "program": "dft", "energy_above_hull_meV_per_atom": 25, "magnetic_order": "none"}, "notes_on_the_results": {"notes": ["Among the atoms of Br, Vzz lies along 3 different directions.", "By Löwdin's projections, Br's p orbital along the axis of Vzz holds 1.72 electrons, and the two across it 1.85 each on average. These counts move charge from anions to cations, so they compare only between sites with like neighbours, and to about 0.03 electron. In our tests an imbalance of under 0.2 electron followed the gradient poorly."]}, "run_times": {"this_property": ["r²SCAN+rVV10 single point with electric field gradients (10 atoms, 5×5×5 k-mesh): 18 s on 4 vCPUs (Intel Xeon).", "r²SCAN+rVV10 single point (10 atoms, 5×5×5 k-mesh): 14 s on 4 vCPUs (AMD EPYC).", "Together these used 2.1 vCPU-minutes."]}}